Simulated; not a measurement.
{"formula": "BaAg3Sn", "space_group": "I4mm", "property": "orbital make-up of the electronic states", "method": {"name": "r²SCAN, with Löwdin's projections of the states", "program": "our DFT code", "known_error": "In our tests on 61 crystals, our DFT code and VASP agreed within 0.05 eV on a centre and 1 point on a share nine times in ten, but another choice of orbitals often changes a share by 10 to 60% of itself, and typically moves a centre by 0.1 eV, or by 0.3 for an early metal's d and 0.7 for a metal's p."}, "notes": ["Our DFT code projects the states on free atoms' orbitals, made orthogonal by Löwdin's method, and our own script averages over energy, so counts and shares are approximate.", "A shell's centre is the mean energy of the middle 80% of its filled states, over all its element's atoms, and its marks are the means around their 10% and 90% points. Its count includes its share of the bonds, so a formally empty shell has one too.", "Energies are from the Fermi level, and states are counted down to −12 eV, or −17 for Ba 5p, Sn 5s and Sn 5p. A shell may have gaps between its marks, so its centre is a mean and needn't be a level. Weight in a distant band can pull a mark far out, and the centre too.", "Densities of states are of both spins, and are converged to about 5%, except beside narrow peaks and in dips. Those at the Fermi level are averaged over about 0.1 eV, so beside a steep edge they take in its tail.", "The rest of the states lies in shells that aren't named, such as most elements' outer s, or in no orbital, as between the atoms. Most metals' empty p shells aren't projected on, so their neighbours' counts and shares take in part of that weight.", "The empty d shell of Ba is projected on for the shares, and not for the counts.", "The d shell of Ba is wide enough to take in part of the neighbours' states, so its weight at the Fermi level can be too high.", "These states are calculated without spin–orbit coupling, which would split Ba 5p and Sn 5p."], "structure": {"cell": {"a": 5.021, "c": 10.369}, "sites": [["Ba", "2a", 0, 0, 0], ["Ag", "2a", 0, 0, 0.3674], ["Ag", "4b", 0, 0.5, 0.2441], ["Sn", "2a", 0, 0, 0.6346]], "relaxed_in": "r²SCAN", "starting_structure": "a calculated one from the Alexandria database"}, "values": {"filled_shells": {"Ba 5p": {"electrons_per_atom": 6.0, "centre_eV": -13.9, "lower_mark_eV": -14.0, "upper_mark_eV": -13.8}, "Ag 4d": {"electrons_per_atom": 9.9, "centre_eV": -4.8, "lower_mark_eV": -5.5, "upper_mark_eV": -3.9}, "Sn 5s": {"electrons_per_atom": 1.6, "centre_eV": -7.37, "lower_mark_eV": -8.4, "upper_mark_eV": -2.4}, "Sn 5p": {"electrons_per_atom": 3.6, "centre_eV": -2.15, "lower_mark_eV": -5.2, "upper_mark_eV": -0.3}}, "states_at_the_fermi_level_per_eV_per_atom": 0.36, "mean_states_per_eV_per_atom_in_ranges_from_the_fermi_level": {"−1.5 to 0 eV": 0.4, "−0.3 to 0 eV": 0.6, "0 to 0.3 eV": 0.24, "0 to 1.5 eV": 0.39}, "shares_at_the_fermi_level_percent": {"Sn 5p": 32, "Ba 5d": 28, "Ag 4d": 7, "Sn 5s": 4, "the rest": 29}, "states_at_the_fermi_level_per_eV_per_atom_of_its_element": {"Ba 5d": 0.51, "Ag 4d": 0.044, "Sn 5s": 0.072, "Sn 5p": 0.57}}, "ground_state": {"method": "r²SCAN", "program": "our DFT code", "energy_above_hull_meV_per_atom": 61, "magnetic_order": "none"}, "notes_on_the_results": {"notes": ["Within 1.5 eV of the Fermi level the density of states, per eV and atom and averaged over about 0.1 eV, is highest (0.66) at −0.20 eV. It stays above half of that from −0.42 to +0.03 eV. Within 1.5 eV of the Fermi level it is lowest (0.21) at +0.20 eV.", "The remaining notes are on the crystal's structure and ground state.", "The crystal's relaxation began in space group Fmm2 with 5 atoms in the primitive cell, and ended within 0.03 Å of the higher symmetry of space group I4mm."]}, "run_times": {"this_property": ["Our DFT code, r²SCAN single point with density of states, 2 runs (5 atoms, 8×8×8 k-mesh, 15×15×15 k-mesh for the density of states): 1.9 to 2.6 min each on 4 vCPUs (Intel Xeon).", "Of these, the runs added for the analysis of the shells (methods run: r²SCAN) used 7.7 vCPU-minutes.", "Of these, the runs added for the analysis of the Fermi level (methods run: r²SCAN) used 10 vCPU-minutes.", "A calculation may also rest on runs that weren't added for it."]}}